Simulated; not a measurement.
{"formula": "Cs2PbCd2Te4", "space_group": "C2/m", "property": "refractive index and optical absorption", "method": {"name": "r²SCAN with spin–orbit coupling, by independent particles, with the shift that would give HSE06's gap without the coupling, and without excitons, local fields or phonons", "program": "dft", "known_error": "In our tests it missed 15 measured gaps of compounds of Tl, Pb or Bi by 0.4 eV on average, mostly too low, and eight refractive indices were 4% too high."}, "notes": ["Each transition is smeared by 0.1 eV, which limits how well an onset is placed.", "The remaining notes are on the crystal's structure and ground state.", "Without spin–orbit coupling, the gap in r²SCAN+rVV10 of a compound of Pb, Bi or Po can be far wider than the real one, as it is in PbTe and Bi₂Te₃.", "With spin–orbit coupling a gap in r²SCAN+rVV10 is usually too narrow, so it needn't be nearer the real one than the gap without."], "caution": "Some of these results are doubtful; see the notes after them.", "values": {"refractive_index_at_long_wavelengths": 2.71, "electronic_permittivity": 7.33, "refractive_index_at_589_nm": 3.22, "refractive_index_at_589_nm_by_polarisation": {"nearly perpendicular to the ab plane": 3.09, "at 3° from a": 3.26, "along b": 3.32}, "birefringence_at_long_wavelengths": 0.129, "birefringence_at_589_nm": 0.236, "abbe_number": null, "onset_of_direct_absorption_at_1_per_μm_eV": 1.89, "onset_above_band_gap_eV": 0.24, "onset_of_direct_absorption_at_10_per_μm_eV": 2.51, "direct_absorption_at_589_nm_per_μm": 2.9, "efficiency_of_an_ideal_solar_cell_0.5_μm_thick_by_direct_absorption_percent": 21.4}, "structure": {"cell": {"a": 17.379, "b": 4.684, "c": 8.93, "beta": 108.76}, "sites": [["Cs", "4i", 0.1288, 0, 0.553], ["Pb", "2a", 0, 0, 0], ["Cd", "4i", 0.3309, 0, 0.0247], ["Te", "4i", 0.2021, 0, 0.1763], ["Te", "4i", 0.4851, 0, 0.2442]], "relaxed_in": "r²SCAN+rVV10", "starting_structure": "a calculated one from the Alexandria database"}, "ground_state": {"method": "r²SCAN+rVV10", "program": "dft", "energy_above_hull_meV_per_atom": 0, "magnetic_order": "none"}, "notes_on_the_results": {"notes": ["Every transition is moved up by 0.35 eV, which without the coupling would make the least direct gap 2.12 eV, as in HSE06. The coupling narrows r²SCAN's least direct gap by 0.30 eV, to 1.46 eV, which the shift makes 1.81 eV. It narrows r²SCAN's band gap by 0.22 eV, and the same change turns the 1.87 eV in HSE06 into 1.65 eV.", "The absorption at 589 nm is rough: near that height above the edge, a sum on this k-mesh without the coupling is up to 70% off the converged absorption. The absorption that is given below without the coupling is the converged one.", "Some polarisation reaches 1 per μm at 1.81 eV, and at 2.09 eV all of them do, a spread of 0.28 eV. The first polarisation lies along b and the last at 38° from c, 90° apart.", "Up to 9 eV, the mean ε₂, smoothed by 0.1 eV, has a peak of 10 at 3.4 eV.", "Light of 589 nm lies above the direct gap, so the index there is the real part of a complex one, which we haven't tested and which can change fast with the wavelength. The mean index rises by 0.4129 from 656 to 486 nm, for an Abbe number of 5.4, which doesn't count, since the crystal absorbs at or near those wavelengths.", "Sunlight (AM1.5G) offers 24.1 mA/cm² above the band gap of 1.65 eV, of which a film 500 nm thick on a mirror, with no reflection at its front, absorbs 17.3 by direct transitions. With only the radiative loss of a perfect absorber with that gap, a film's efficiency would be 21.4%.", "Without the coupling, by the same functional and shift, absorption would reach 1 per μm at 2.42 eV, which is 0.55 eV above its band gap of 1.87 eV; the spread between polarisations would be 0.14 eV; the index at 589 nm would be 2.99; a film's efficiency would be 11.3%."]}, "run_times": {"this_property": ["r²SCAN single point, 2 runs (9 atoms): 19 s (36 k-points) and 43 s (135 k-points) on 4 vCPUs (Intel Xeon).", "r²SCAN single point with band energies (9 atoms, 36 k-points, bands at 65 k-points): 10 s on 16 vCPUs (Intel Xeon).", "r²SCAN single point with band energies, 3 runs (9 atoms, 36 k-points): from 14 s (bands at 21 k-points) to 25 s (bands at 15 k-points) on 4 vCPUs, summing to 57 s.", "HSE06 single point with band energies (9 atoms, 48 k-points, bands at 5 k-points): 43 s on 16 vCPUs (Intel Xeon).", "r²SCAN+SOC single point with band energies (9 atoms, 36 k-points, with a search for the band edges over many further k-points): 9 s on 16 vCPUs (AMD EPYC).", "r²SCAN+SOC single point with independent-particle optics (9 atoms, 36 k-points, 972-point k-mesh for the optics, 254 bands): 6.3 min on 16 vCPUs (AMD EPYC).", "r²SCAN single point with independent-particle optics (9 atoms, 36 k-points, 972-point k-mesh for the optics, 127 bands): 40 s on 16 vCPUs (AMD EPYC).", "r²SCAN single point with independent-particle optics (9 atoms, 60 k-points, 30-point k-mesh for the optics, 127 bands, k·p interpolation between the k-points): 70 s on 4 vCPUs (AMD EPYC).", "Together these used 2.3 vCPU-hours."]}}